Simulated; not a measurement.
{"formula": "HgMnGa4S8", "space_group": "P-4", "property": "effective masses", "method": {"name": "r²SCAN without spin–orbit coupling or phonons, as the bare bands' conductivity masses, averaged over each edge's carriers at 300 K", "program": "The DFT code and BoltzTraP2 26.3.1", "known_error": "We have no test on magnets or on bands as narrow as its holes', whose masses depend strongly on the functional, and whose real carriers often hop as small polarons."}, "notes": ["A carrier's mass is the harmonic mean over directions.", "The distance to the next band is the least at one k-point, among the states within 0.1 eV of the edge.", "The masses are averaged over magnetic domains.", "The moments are held in their order, which a real crystal may have lost at 300 K. Another order, even of nearly the same energy, can halve or double a heavy mass.", "The remaining notes are on the crystal's structure and ground state.", "r²SCAN can choose the wrong magnetic order, or give one to a crystal that really has none."], "caution": "The crystal's structure or ground state is in some doubt; see the notes after the results.", "values": {"electron_mass_mₑ": 0.29, "electron_masses_by_direction_mₑ": {"in the ab plane": 0.28, "along c": 0.32}, "electron_density_of_states_mass_mₑ": 0.28, "effective_density_of_conduction_states_at_300_K_per_cm3": 3.7e+18, "distance_to_the_next_conduction_band_of_its_spin_eV": 0.64, "hole_mass_mₑ": 6.3, "hole_masses_by_direction_mₑ": {"in the ab plane": 5.8, "along c": 7.6}, "hole_density_of_states_mass_mₑ": 8.0, "effective_density_of_valence_states_at_300_K_per_cm3": 5.7e+20, "distance_to_the_next_valence_band_of_its_spin_eV": 0.1}, "structure": {"cell": {"a": 5.526, "c": 10.262}, "sites": [["Hg", "1a", 0, 0, 0], ["Mn", "1d", 0.5, 0.5, 0.5], ["Ga", "1b", 0, 0, 0.5], ["Ga", "1c", 0.5, 0.5, 0], ["Ga", "2g", 0, 0.5, 0.2524], ["S", "4h", 0.2357, 0.2414, 0.3709], ["S", "4h", 0.2699, 0.271, 0.8617]], "relaxed_in": "r²SCAN", "starting_structure": "a calculated one, made by putting other elements into a structure from the Materials Project or the Crystallography Open Database and relaxing it with the learned potential PET-OMat"}, "ground_state": {"method": "r²SCAN", "program": "dft", "energy_above_hull_meV_per_atom": 1, "magnetic_order": "antiferromagnetic"}, "notes_on_the_results": {"notes": ["The magnetic cell is twice as large as the crystal's primitive cell. That folds the bands, so the next band can be the same one, brought from another wavevector.", "The remaining notes are on the crystal's structure and ground state.", "Without a U, the gap in r²SCAN of a compound with moments on an open d shell can be several times too narrow."]}, "run_times": {"this_property": ["r²SCAN single point with band energies, 6 runs (28 atoms, 64 k-points, spin-polarised): from 38 s (bands at 32 k-points) to 8.7 min (bands at 320 k-points) on 16 vCPUs, summing to 24 min.", "BoltzTraP2, band interpolation and Boltzmann transport (28 atoms, 12 bands, 583 irreducible k-points): 15 s on 4 vCPUs (AMD EPYC).", "Together these used 6.5 vCPU-hours."]}}